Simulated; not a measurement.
{"formula": "MnPd9Pt2", "space_group": "P4/mmm", "property": "Bader charges", "method": {"name": "r²SCAN, with Bader's analysis of the density", "program": "our DFT code", "known_error": "In our tests on over 100 crystals, our DFT code's and VASP's mean charges of an element differed by 0.01 e in the median, and by about 0.3 e at most, in perchlorates, where our DFT code's match a calculation with all the electrons."}, "notes": ["Sites are numbered by element in the order of the structure's list, and are given only where an element's atoms differ by 0.05 e or more.", "A Bader charge is not an oxidation state: in a salt it's usually smaller, and in an alloy it also counts how the atoms share the space.", "Our own script averages the atoms' charges, and gives any maximum of the density on a bond between two like atoms of a non-metal or metalloid to those atoms.", "Electrons between the atoms, as in an electride, count as an atom's unless the density has a maximum there.", "The values leave out spin–orbit coupling.", "The remaining notes are on the crystal's structure and ground state.", "r²SCAN can give a metal moments that are too large, or that the real one lacks, and can choose the wrong order."], "structure": {"cell": {"a": 3.89, "c": 11.867}, "sites": [["Mn", "1a", 0, 0, 0], ["Pd", "1c", 0.5, 0.5, 0], ["Pd", "2e", 0, 0.5, 0.5], ["Pd", "2h", 0.5, 0.5, 0.3302], ["Pd", "4i", 0, 0.5, 0.1642], ["Pt", "2g", 0, 0, 0.3358]], "relaxed_in": "r²SCAN", "starting_structure": "a calculated one from the Alexandria database"}, "values": {"mean_charges_e": {"Mn": 0.97, "Pd": -0.06, "Pt": -0.23}, "charges_of_unlike_sites_e": {"Pd1": -0.28, "Pd2": 0.09, "Pd3": 0.06, "Pd4": -0.13}, "mean_basin_volumes_Å3": {"Mn": 10.7, "Pd": 15.0, "Pt": 17.0}}, "ground_state": {"method": "r²SCAN", "program": "our DFT code", "energy_above_hull_meV_per_atom": 19, "magnetic_order": "ferromagnetic"}, "run_times": {"this_property": ["Our DFT code, r²SCAN single point with Bader charges (12 atoms, 648 k-points, spin-polarised): 49 s on 16 vCPUs (AMD EPYC)."]}}